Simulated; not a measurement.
{"formula": "NiSnF6·6H2O", "space_group": "R-3", "property": "effective masses", "method": {"name": "r²SCAN+U+rVV10 without spin–orbit coupling or phonons, as the bare bands' conductivity masses, averaged over each edge's carriers at 300 K", "program": "The DFT code and BoltzTraP2 26.3.1", "known_error": "We have no test on magnets or on crystals of molecules or on bands as narrow as its holes', whose masses depend strongly on the functional and the U, and whose real carriers often hop as small polarons."}, "notes": ["A carrier's mass is the harmonic mean over directions.", "The distance to the next band is the least at one k-point, among the states within 0.1 eV of the edge.", "A density-of-states mass is that of one band with both spins which would hold as many carriers.", "The moments are held in their order, which a real crystal may have lost at 300 K. Another order, even of nearly the same energy, can halve or double a heavy mass.", "These masses can depend strongly on the U, and with the same U two codes differed by a quarter in one of our tests. Real carriers in such a crystal may hop as small polarons, which are left out.", "Coordinates of k are in the reciprocal axes of the conventional cell.", "The remaining notes are on the crystal's structure and ground state.", "In our tests on oxides of divalent Mn or Ni, the gap in r²SCAN with a U was mostly too narrow, by up to 1.8 eV.", "r²SCAN+U+rVV10 can choose the wrong magnetic order, or give one to a crystal that really has none."], "caution": "Some of these results are doubtful; see the notes after them.", "values": {"electron_mass_mₑ": 0.73, "electron_masses_by_direction_mₑ": {"in the ab plane": 0.74, "along c": 0.7}, "electron_density_of_states_mass_mₑ": 0.61, "effective_density_of_conduction_states_at_300_K_per_cm3": 1.2e+19, "conduction_bottom_at": "Γ", "distance_to_the_next_conduction_band_of_its_spin_eV": 1.15, "distance_to_the_conduction_bottom_of_the_other_spin_eV": 0.01, "hole_mass_mₑ": 9.0, "hole_masses_by_direction_mₑ": {"in the ab plane": 7.9, "along c": 12}, "hole_density_of_states_mass_mₑ": 11, "effective_density_of_valence_states_at_300_K_per_cm3": 8.8e+20, "valence_top_at": "zone-boundary point k = (0, 1, 0.5)", "distance_to_the_next_valence_band_of_its_spin_eV": 0.0, "distance_to_the_valence_top_of_the_other_spin_eV": 0.18}, "structure": {"cell": {"a": 9.608, "c": 9.85}, "sites": [["Ni", "3a", 0, 0, 0], ["Sn", "3b", 0, 0, 0.5], ["O", "18f", 0.0113, 0.1828, 0.8854], ["H", "18f", 0.038, 0.1938, 0.7893], ["H", "18f", 0.0527, 0.5898, 0.7676], ["F", "18f", 0.082, 0.1927, 0.6157]], "relaxed_in": "r²SCAN+U+rVV10 (U = 2.4 eV on Ni)", "starting_structure": "a calculated one from the Open Quantum Materials Database"}, "ground_state": {"method": "r²SCAN+U+rVV10", "program": "dft", "energy_above_hull_meV_per_atom": 0, "magnetic_order": "ferromagnetic", "kind_of_order_is_decided_in_this_method": false}, "notes_on_the_results": {"notes": ["Two bands of one spin meet at the valence top, to within 5 meV.", "HSE06 puts the valence top at zone-boundary point k = (0.5, 0.5, 0), so the holes' masses may differ from these.", "The remaining notes are on the crystal's structure and ground state.", "The magnetic order is undecided, since the lowest states are too close to rank with confidence."]}, "run_times": {"this_property": ["r²SCAN+U+rVV10 single point with band energies, 6 runs (26 atoms, 160 k-points, spin-polarised): from 13 s (bands at 1 k-point) to 53 s (bands at 320 k-points) on 16 vCPUs (AMD EPYC), summing to 3.1 min.", "BoltzTraP2, band interpolation and Boltzmann transport (26 atoms, 7 bands, 398 irreducible k-points): 8 s on 4 vCPUs (AMD EPYC).", "Together these used 50 vCPU-minutes."]}}